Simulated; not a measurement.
{"formula": "AgTeF6", "space_group": "P-31c", "property": "optical response and colour of a metal", "method": {"name": "r²SCAN", "program": "dft", "known_error": "In our tests on 21 metals, its reflectance near 633 nm missed the measured one by 4 percentage points in the median, but by 19 to 28 in copper, TiN and AuAl₂, and in an earlier test by 38 in VN."}, "notes": ["The spectrum is that of independent particles, without local fields or spin–orbit coupling. The free electrons' damping isn't calculated, but taken as 0.1 eV. The transitions between bands are smeared by 0.1 eV, and their lifetimes, which would smooth peaks and dips, are left out.", "A reflectance is a flat surface's at normal incidence, and the colour is that of its mirror reflection in daylight. They and ε are means over polarisations. The film is free-standing and has that mean ε, and the sunlight is AM1.5G. The sphere is far smaller than the wavelength, and a value for a range is a mean over photon energy. The dip is the lowest clear local minimum from 390 to 750 nm, and its place is only rough.", "The lowest plasmon is taken as the first energy at which ε₁ rises through zero with an ε₂ under 2, or under 5 if that zero is sharp. The strongest peak of energy loss can lie far higher."], "caution": "The crystal's structure or ground state is in some doubt; see the notes after the results.", "values": {"unscreened_plasma_energy_of_free_electrons_eV": 2.09, "least_unscreened_plasma_energy_over_polarisations_eV": 1.88, "polarisation_of_plasmon_and_onset": "along c", "lowest_plasmon_eV": 1.1, "interband_onset_eV": 1.21, "width_of_clear_window_above_plasmon_eV": 0.11, "reflectance_percent": {"450 nm": 1, "550 nm": 9, "633 nm": 33, "650 nm": 30}, "permittivity_at_633_nm": {"ε1": -0.85, "ε2": 2.6}, "dip_in_reflectance": {"wavelength_nm": 490, "reflectance_percent": 0}, "interband_ε2": {"0.5 eV": 0.08, "0.75 eV": 0.1, "1 eV": 0.0, "1.25 eV": 0.98, "1.5 eV": 3.6, "2 eV": 2.0, "3 eV": 0.0, "5 eV": 0.47}, "plasmonic_quality_−ε1/ε2_at_633_nm": 0.33, "colour_CIELAB": {"L*": 48, "a*": 33, "b*": 69, "C*": 76}, "sunlight_absorbed_by_an_opaque_piece_percent": 77, "daylight_through_a_10_nm_film_percent": 93, "width_of_hyperbolic_range_eV": 0.09, "absorption_of_a_small_sphere_in_water_um2_per_um3": {"400 to 700 nm": 10, "700 to 1350 nm": 11}, "mean_interband_ε2_from_800_to_2500_nm": 0.89}, "structure": {"cell": {"a": 5.625, "c": 10.541}, "sites": [["Ag", "2c", "1/3", "2/3", 0.25], ["Te", "2b", 0, 0, 0], ["F", "12i", 0.0603, 0.3114, 0.1099]], "relaxed_in": "r²SCAN", "starting_structure": "a calculated one from the Alexandria database"}, "ground_state": {"method": "r²SCAN", "program": "dft", "energy_above_hull_meV_per_atom": 102, "magnetic_order": "none"}, "notes_on_the_results": {"notes": ["The free electrons' plasma energy is 2.09 eV (1.9 across c and 2.5 along c). The plasmon is given for light polarised along c, where the crystal conducts best. With the transitions between bands, the lowest plasmon lies at 1.10 eV, where that polarisation's ε₁ rises through zero and ε₂, with the free electrons' part, is 0.52. By axis, the lowest plasmons are: 0.94 eV across c and 1.10 eV along c.", "Up to 8 eV, the mean ε₂ of the transitions between bands has local peaks of 3.6 at 1.6 eV, 1.4 at 4.3 eV, 1.5 at 5.6 eV and 1.5 at 6.6 eV. For light polarised along c, the ε₂ of the transitions between bands first reaches 1 at 1.21 eV. It stays under 1 from the plasmon up to 1.21 eV, which is a clear window of 0.11 eV.", "At 633 nm, depending on the polarisation, it reflects 32% across c and 35% along c, a contrast of 4 points by the unrounded values.", "Between 0.5 and 5 eV, a small sphere of it in water absorbs with its most prominent peak at 0.70 eV, where its cross-section for each volume is 43 μm² per μm³ and ε is −3.4 + 1.2i for the polarisation that absorbs most. The sphere's plasmon needs ε₁ near −3.5 and a small ε₂.", "From 0.98 eV to 1.07 eV the crystal is hyperbolic: ε₁ is negative for one polarisation and positive for another, and in both larger in size than ε₂. The loss matters least at 1.02 eV, where ε is 0.82 + 0.33i across c and −1.3 + 0.57i along c. Its lower end is set by the positive ε₁, and just beyond it ε is 0.34 + 0.38i across c. Its upper end is set by the negative ε₁, and just beyond it ε is −0.35 + 0.51i along c.", "The remaining notes are on the crystal's structure and ground state.", "In our runs, under 1% of the halogen-rich crystals that began from a measured structure were metals without moments. So the real crystal may distort, split its valences or take moments, and have a gap, though HSE06 seldom opened one in such a metal's own structure."]}, "run_times": {"this_property": ["r²SCAN single point with independent-particle optics (16 atoms, 256 k-points, 85 empty bands): 28 min on 4 vCPUs (AMD EPYC)."]}}